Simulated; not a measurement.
{"material": "amorphous Si₅₁Y₂₅La₁₈Zr₆ oxide", "nominal_atomic_percent": {"La": 6.46, "O": 64.09, "Si": 18.31, "Y": 8.98, "Zr": 2.15}, "how_its_cells_were_made": "The learned potential PET-MAD-S 1.6 cooled 6 melts of about 101 atoms (starting temperature 3900 to 4500 K) at 86 to 98 K/ps, with its pressure corrected to DFT's, to 45% of their starting temperature, and then to 300 K in a few ps. VASP, in r²SCAN+rVV10 without spin, then relaxed each glass's atoms and volume at 0 K. Springs kept the hot anions from pairing. So fast a quench leaves more disorder than a real glass has, and the composition may really crystallise or unmix.", "cell": "Number 2 of 6. One cell's values scatter about the glass's.", "atoms_in_the_cell": {"La": 7, "O": 66, "Si": 19, "Y": 9, "Zr": 2}, "structure": {"method": "A learned potential's quench, last relaxed in r²SCAN+rVV10 by our DFT code.", "cubic_cell_side_angstrom": 11.344, "positions_angstrom": {"La": [[8.0, 8.78, 2.31], [1.71, 4.88, 11.16], [2.79, 10.28, 3.93], [0.94, 7.82, 6.46], [6.24, 5.1, 2.53], [10.18, 2.71, 9.39], [7.4, 9.3, 9.13]], "O": [[0.52, 9.75, 3.15], [8.23, 9.96, 6.93], [3.61, 1.61, 3.79], [5.5, 8.76, 2.6], [10.77, 2.09, 7.01], [7.97, 2.3, 10.7], [0.24, 9.43, 10.84], [3.62, 10.78, 1.8], [7.17, 6.38, 0.87], [4.09, 4.04, 3.0], [10.42, 1.08, 11.15], [6.43, 0.84, 9.19], [1.32, 4.73, 2.1], [2.76, 1.84, 6.26], [10.33, 2.28, 4.36], [7.08, 3.37, 4.01], [1.58, 3.36, 4.31], [0.2, 0.01, 8.88], [0.26, 1.72, 2.0], [8.38, 1.53, 2.38], [3.84, 1.01, 8.39], [4.35, 0.36, 10.92], [5.43, 3.06, 9.76], [10.58, 10.59, 5.69], [2.52, 5.4, 6.08], [9.24, 4.01, 6.03], [2.95, 8.97, 10.73], [8.31, 1.67, 5.95], [9.43, 10.34, 1.83], [8.46, 6.3, 3.54], [10.88, 4.75, 9.85], [4.61, 11.15, 6.19], [5.87, 7.85, 10.46], [5.1, 5.77, 6.43], [7.73, 3.1, 8.3], [6.37, 0.7, 3.88], [9.77, 8.08, 5.57], [6.98, 10.02, 0.38], [8.31, 7.15, 9.91], [4.38, 6.52, 3.29], [10.81, 5.43, 4.17], [4.11, 8.64, 4.95], [1.55, 8.06, 1.39], [9.29, 10.34, 9.91], [1.06, 7.04, 10.39], [4.08, 4.9, 11.18], [5.06, 10.1, 9.06], [6.31, 5.41, 9.76], [8.44, 10.12, 4.4], [3.88, 4.87, 8.53], [1.43, 7.49, 3.96], [1.69, 0.33, 0.25], [7.59, 5.99, 6.5], [9.92, 4.69, 1.91], [10.72, 6.2, 7.24], [2.07, 9.84, 6.48], [3.11, 7.29, 7.65], [5.48, 2.17, 6.54], [6.36, 7.39, 4.7], [6.04, 8.15, 7.24], [0.95, 2.73, 10.89], [1.29, 0.7, 4.56], [5.79, 2.39, 2.06], [10.92, 8.8, 8.39], [3.32, 2.08, 1.27], [10.52, 7.42, 2.38]], "Si": [[4.2, 1.26, 6.81], [0.51, 1.45, 0.39], [6.91, 2.43, 9.51], [2.27, 1.98, 4.68], [0.62, 8.19, 2.72], [9.73, 2.46, 5.85], [9.9, 5.97, 2.88], [4.23, 2.53, 2.54], [9.27, 9.62, 5.73], [3.2, 0.55, 0.72], [5.02, 7.88, 3.86], [6.92, 6.65, 10.63], [4.89, 0.31, 9.4], [4.89, 4.61, 9.84], [3.6, 5.8, 7.2], [1.5, 8.44, 11.11], [7.03, 1.95, 3.14], [10.84, 10.04, 9.49], [6.28, 6.91, 6.28]], "Y": [[7.02, 3.66, 6.32], [4.05, 9.2, 7.3], [10.43, 6.74, 9.37], [10.34, 0.1, 3.43], [0.76, 0.27, 6.87], [4.87, 9.32, 0.41], [8.45, 0.34, 0.41], [6.89, 0.07, 5.77], [2.52, 5.43, 3.85]], "Zr": [[11.28, 3.51, 2.91], [9.5, 6.01, 5.74]]}}, "density": {"method": "The volume that VASP's r²SCAN+rVV10 gave after the learned potential's quench.", "known_error": "It was 4% from the measured density (root mean square) in 45 oxide glasses and dense films.", "g_per_cm3": 4.03}, "thermal_conductivity": {"method": "Calculated by the harmonic theory of Allen and Feldman, in r²SCAN+rVV10 without spin, by our plane-wave PAW DFT code. That relaxed the cell's atoms again at its volume, to 0.003 eV/Å, and found its force constants by perturbation theory, at 500 eV and Γ. They were interpolated to 4×4×4 wavevectors, with the long-ranged forces of the Born charges. A mode's diffusivity sums its couplings to the others by the heat flux, and we gave that sum's delta function a Gaussian's standard deviation of 1.2 meV, which is four spacings of the lower half of the modes. The modes have Bose–Einstein statistics, and the structure is frozen at every temperature. Anharmonicity, the long free paths of sound waves, any electrons' heat and a film's interfaces are left out.", "known_error": "It usually reads low, and it failed its check on films. For about 55 bulk oxide glasses at room temperature, it gave a median 0.8 of the measured value, and 0.65 to 1.1 for eight in ten. About a quarter of those were measured as diffusivities, which we multiplied by our own heat capacities. For 19 oxide and nitride films the median was 0.8 too, but that range was 0.5 to 1.6, and it predicted the changes between one laboratory's films no better than assuming none. In–Zn and In–Ga–Zn oxides read 0.45 to 0.75, and no oxide of Hf or Zr could be checked. Other temperatures are nearly unchecked, and the cold values can be much lower still, as Si₃N₄'s was at 100 K.", "at_300_k_w_per_m_k": 0.639, "along_x_y_and_z_at_300_k_w_per_m_k": [0.634, 0.65, 0.632], "by_temperature_w_per_m_k": {"100 K": 0.354, "150 K": 0.467, "200 K": 0.544, "250 K": 0.598, "300 K": 0.639, "400 K": 0.694, "500 K": 0.727, "600 K": 0.749}}, "dielectric_response": {"method": "Perturbation theory in r²SCAN+rVV10 by our DFT code, on a shifted 2×2×2 mesh, with the ions' part from the harmonic modes at Γ. One soft mode can dominate that part in a cell.", "known_error": "These weren't themselves checked against measurements. In 356 oxide cells both constants were a median 2% above those of a method in VASP, whose static constant erred by about 25% against measured oxides. That one was 1.6 to 1.8 times too high for five of nine films with much La or Zr, and only 0.4 to 0.6 of the four highest measured constants, those of Nb₂O₅, SrTa₂O₆, LaLuO₃ and a bismuth borate.", "electronic_dielectric_constant": 3.07, "static_dielectric_constant": 11.2, "mean_born_charges_e": {"La": 3.94, "O": -2.0, "Si": 3.24, "Y": 3.69, "Zr": 4.69}}, "run_times": ["r²SCAN+rVV10 relaxation, perturbation theory with a field and Allen–Feldman sums in our DFT code (103 atoms): 564 s on 16 vCPUs (AMD EPYC)."]}